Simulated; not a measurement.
{"formula": "Sr3YbIrO6", "space_group": "R-3c", "property": "refractive index and optical absorption", "method": {"name": "r²SCAN by independent particles, moved to HSE06's gap, without excitons, local fields, phonons or spin–orbit coupling", "program": "dft", "known_error": "We have no test on compounds of ytterbium, and in our tests on 54 other crystals with direct gaps over 1.2 eV, it missed the refractive index measured below the gap by 3% on average."}, "notes": ["Spin–orbit coupling, which is left out, splits a partly filled f shell, and may change the gap and this spectrum markedly.", "The onsets share the error of HSE06's gap. We have no test on such magnets, and in our tests on 44 magnetic insulators of 3d metals HSE06 missed the measured gap by 0.7 eV on average.", "Coordinates of k are in the reciprocal axes of the conventional cell.", "The remaining notes are on the crystal's structure and ground state.", "r²SCAN binds trivalent Yb too weakly, by about 0.6 eV for each Yb atom beyond its usual error, and divalent YbCl₂ by 0.4, in our tests against measurement. It also puts Yb's filled 4f levels too high, which narrows the gap of a compound of divalent Yb or closes it.", "Beside the open 4f shell of trivalent Ce, Eu or Yb, the gap in r²SCAN usually opens at the 4f levels, and was 4 to 8 times too narrow in our tests on five oxides.", "r²SCAN can choose the wrong magnetic order, or give one to a crystal that really has none."], "caution": "Some of these results are doubtful; see the notes after them.", "values": {"refractive_index_at_long_wavelengths": 2.08, "electronic_permittivity": 4.32, "refractive_index_at_589_nm": 2.18, "refractive_index_at_589_nm_by_polarisation": {"across c": 1.99, "along c": 2.52}, "birefringence_at_long_wavelengths": 0.362, "birefringence_at_589_nm": 0.529, "abbe_number": 9.6, "onset_of_direct_absorption_at_1_per_μm_eV": 2.95, "onset_above_band_gap_eV": 0.02, "onset_of_direct_absorption_at_10_per_μm_eV": 3.19, "direct_absorption_at_589_nm_per_μm": 0, "efficiency_of_an_ideal_solar_cell_0.5_μm_thick_by_direct_absorption_percent": 5.2}, "structure": {"cell": {"a": 9.756, "c": 11.337}, "sites": [["Sr", "18e", 0.3684, 0, 0.25], ["Yb", "6a", 0, 0, 0.25], ["Ir", "6b", 0, 0, 0], ["O", "36f", 0.0225, 0.1784, 0.3867]], "relaxed_in": "r²SCAN", "starting_structure": "a guess, made by putting other elements into another crystal's structure, and relaxing or resizing it with learned potentials"}, "ground_state": {"method": "r²SCAN", "program": "dft", "energy_above_hull_meV_per_atom": 0, "magnetic_order": "antiferromagnetic", "kind_of_order_is_decided_in_this_method": false}, "notes_on_the_results": {"notes": ["The shift to HSE06's gap, of 2.52 eV, is probably set by d or f levels. It would then be false for the other transitions, and this spectrum far from the real one.", "Every transition is moved up by 2.52 eV, which makes the least direct gap 2.95 eV, as in HSE06. That is also its band gap, to within 0.02 eV.", "The transition across r²SCAN's least direct gap, at a point near k = (0, 0.63, 0.6), is forbidden or nearly so: its Kane energy 2|p|²/m is under 0.01 eV. No transition at that point up to 3.0 eV higher has a mean Kane energy of 1 eV.", "Up to 10 eV, the mean ε₂, smoothed by 0.1 eV, has 5 peaks, of which the lowest in energy and the most prominent are 6.0 at 3.3 eV, 1.9 at 6.5 eV, 2.0 at 7.4 eV and 5.4 at 8.5 eV.", "Sunlight (AM1.5G) offers 2.3 mA/cm² above the band gap of 2.93 eV, of which a film 500 nm thick on a mirror, with no reflection at its front, absorbs 2.1. With only the radiative loss of a perfect absorber with that gap, a film's efficiency would be 5.2%. That is as uncertain as the absorption near the edge.", "The shift exceeds the gap that it corrects, so the strength of the absorption near the edge is uncertain. Where that absorption is strong, the index is uncertain too, even at long wavelengths. In a magnet one shift for all transitions is crude, and those within an ion's own shell, which colour many such crystals, are missing. If p, d or f levels of Ir form a band edge, spin–orbit coupling mixes them, which can brighten a weak or forbidden transition, though not one that parity forbids. r²SCAN misplaces the f levels of Yb, so the transitions from or to them are unreliable.", "The remaining notes are on the crystal's structure and ground state.", "The magnetic order is undecided, since the states that were compared may fill their orbitals differently."]}, "run_times": {"this_property": ["HSE06 single point with band energies (22 atoms, 3×3×3 k-mesh, bands at 5 k-points, spin-polarised): 5.4 min on 16 vCPUs (Intel Xeon).", "r²SCAN single point with independent-particle optics, 2 runs (22 atoms, 128 k-points, spin-polarised): 2.3 min (1 k-point for the optics, 76 empty bands) and 17 min (117 empty bands, k·p interpolation between the k-points) on 16 vCPUs (Intel Xeon).", "Together these used 6.7 vCPU-hours."]}}